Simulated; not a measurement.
{"formula": "LaYCuZn", "space_group": "F-43m", "property": "optical response and colour of a metal", "method": {"name": "r²SCAN", "program": "dft", "known_error": "In our tests on 21 metals, its reflectance near 633 nm missed the measured one by 4 percentage points in the median, but by 19 to 28 in copper, TiN and AuAl₂, and in an earlier test by 38 in VN."}, "notes": ["The spectrum is that of independent particles, without local fields or spin–orbit coupling. The free electrons' damping isn't calculated, but taken as 0.1 eV. The transitions between bands are smeared by 0.1 eV, and their lifetimes, which would smooth peaks and dips, are left out.", "A reflectance is a flat surface's at normal incidence, and the colour is that of its mirror reflection in daylight. They and ε are means over polarisations. The film is free-standing and has that mean ε, and the sunlight is AM1.5G. The sphere is far smaller than the wavelength, and a value for a range is a mean over photon energy. The dip is the lowest clear local minimum from 390 to 750 nm, and its place is only rough.", "r²SCAN puts the filled d bands of Cu too high, so any transitions from them begin too low, in a true metal by some tenths of an eV. r²SCAN misplaces the f levels of La, so the transitions from or to them are unreliable.", "The lowest plasmon is taken as the first energy at which ε₁ rises through zero with an ε₂ under 2, or under 5 if that zero is sharp. The strongest peak of energy loss can lie far higher. Over 8 eV ε₁ often grazes zero, so the plasmon can be many eV wide, and another zero could have counted. Its energy hasn't been tested against measurement."], "structure": {"cell": {"a": 7.235}, "sites": [["La", "4a", 0, 0, 0], ["Y", "4b", 0.5, 0.5, 0.5], ["Cu", "4c", 0.25, 0.25, 0.25], ["Zn", "4d", 0.75, 0.75, 0.75]], "relaxed_in": "r²SCAN", "starting_structure": "a calculated one from the Alexandria database"}, "values": {"unscreened_plasma_energy_of_free_electrons_eV": 4.08, "lowest_plasmon_eV": 11.92, "interband_onset_eV": null, "reflectance_percent": {"450 nm": 48, "550 nm": 47, "633 nm": 52, "650 nm": 54}, "permittivity_at_633_nm": {"ε1": -3.2, "ε2": 12}, "dip_in_reflectance": {"wavelength_nm": 510, "reflectance_percent": 41}, "interband_ε2": {"0.5 eV": 88, "0.75 eV": 43, "1 eV": 28, "1.25 eV": 21, "1.5 eV": 19, "2 eV": 12, "3 eV": 12, "5 eV": 7.7}, "plasmonic_quality_−ε1/ε2_at_633_nm": 0.26, "colour_CIELAB": {"L*": 74, "a*": 6, "b*": 0, "C*": 6}, "sunlight_absorbed_by_an_opaque_piece_percent": 42, "daylight_through_a_10_nm_film_percent": 36, "absorption_of_a_small_sphere_in_water_um2_per_um3": {"400 to 700 nm": 20, "700 to 1350 nm": 6.7}, "mean_interband_ε2_from_800_to_2500_nm": 34}, "ground_state": {"method": "r²SCAN", "program": "dft", "energy_above_hull_meV_per_atom": 59, "magnetic_order": "none"}, "notes_on_the_results": {"notes": ["The mean ε₁ first rises through zero at 2.37 eV, but with an ε₂ of 10 that is too damped to count as a plasmon. The lowest zero that is sharp, or has little loss, is the plasmon at 11.92 eV.", "Up to 8 eV, the mean ε₂ of the transitions between bands has local peaks of 100 at 0.4 eV, 15 at 2.8 eV and 6.4 at 6.1 eV. It is already over 1 at 0.3 eV, the lowest energy that is looked at, so no onset is given. A clear window, in which it stays under 1 just above the plasmon, is looked for only where the plasmon lies under 5 eV.", "Between 0.5 and 5 eV, a small sphere of it in water absorbs with its most prominent peak at 2.32 eV, where its cross-section for each volume is 22 μm² per μm³ and ε is −0.81 + 10i. By 5 eV that cross-section has risen further, to 65. The sphere's plasmon needs ε₁ near −3.5 and a small ε₂."]}, "run_times": {"this_property": ["r²SCAN single point with independent-particle optics (4 atoms, 9×9×9 k-mesh, 72 bands, k·p interpolation between the k-points): 41 s on 4 vCPUs (Intel Xeon)."]}}